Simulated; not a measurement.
{"formula": "ZnSb2F8", "space_group": "C2/m", "property": "band gap", "method": {"name": "HSE06, without phonons or spin–orbit coupling, but for the values that name the coupling", "program": "dft", "known_error": "In our tests on ten ionic halides to which it gave 4 to 6 eV, HSE06 was 1.1 to 2.6 eV narrower than the measured band gap."}, "notes": ["HSE06's band edges were sought on its k-mesh, at points where the ground state's bands lie at or near their edges, and where its own levels pointed to a narrower gap. So a place that symmetry doesn't fix is usually taken from those bands, and is only rough.", "The change that spin–orbit coupling makes to the gap is from HSE06 made self-consistent with it.", "Coordinates of k are in the reciprocal axes of the conventional cell."], "values": {"band_gap_eV": 5.77, "gap_type": "indirect", "valence_top_at": "near k = (0.27, 0.46, −0.25)", "conduction_bottom_at": "near k = (0.05, 0.54, −0.01)", "least_direct_gap_eV": 5.85, "least_direct_gap_at": "near k = (0.01, 0.48, 0.01)", "band_gap_with_spin_orbit_eV": 5.73, "least_direct_gap_with_spin_orbit_eV": 5.81}, "structure": {"cell": {"a": 9.212, "b": 6.92, "c": 5.092, "beta": 107.15}, "sites": [["Zn", "2a", 0, 0, 0], ["Sb", "4i", 0.337, 0, 0.688], ["F", "4i", 0.1293, 0, 0.7305], ["F", "4i", 0.3919, 0, 0.0964], ["F", "8j", 0.142, 0.1985, 0.229]], "relaxed_in": "r²SCAN+rVV10", "starting_structure": "a calculated one from the Alexandria database"}, "ground_state": {"method": "r²SCAN+rVV10", "program": "dft", "energy_above_hull_meV_per_atom": 24, "band_gap_eV": 4.79, "band_gap_with_spin_orbit_eV": 4.75, "magnetic_order": "none"}, "run_times": {"this_property": ["HSE06 single point with band energies, 2 runs (11 atoms): 12 s (30 k-points, bands at 3 k-points) and 14 s (36 k-points, bands at 7 k-points) on 16 vCPUs (AMD EPYC).", "HSE06+SOC single point with band energies (11 atoms, 30 k-points, bands at 3 k-points): 63 s on 16 vCPUs (AMD EPYC).", "Together these used 24 vCPU-minutes."]}}